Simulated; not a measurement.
{"reaction": "[Zn(H₂O)₆]²⁺ + C₄H₅NO₄²⁻ ⇌ [Zn(C₄H₅NO₄)(H₂O)₃] + 3 H₂O", "what": "Binding of C₄H₅NO₄²⁻, to give Zn(II) with 1 × iminodiacetate, at a net charge of 0", "ligand": {"name": "iminodiacetate", "as_a_neutral_molecule": "C₄H₇NO₄", "SMILES_without_its_movable_protons,_and_with_its_donors_numbered": "[NH:1](CC([O-:4])=[O:5])CC([O-:2])=[O:3]"}, "about": "An equilibrium in water at 25 °C and infinite dilution, of the sort that decides what wet etches, cleans and polishes dissolve and keep in solution. A complex here has one central atom, and is given in its lowest form found, with whatever number of bound waters that has. Ions and ligands are crossed to fill series, so many of these species would really precipitate, polymerise or react further, or form too slowly to be seen, and none of that is considered.", "series": ["Binding of C₄H₅NO₄²⁻, to give M(II) with 1 × iminodiacetate, at a net charge of 0", "Binding of L, with a charge of −2, to give Zn(II) with 1 × L, at a net charge of 0", "Binding of C₄H₅NO₄²⁻, to give Zn(II) with n × iminodiacetate, at a net charge of +2 − 2n"], "method": {"solvent": "There are two models of the water, both inside a continuum. The fuller one gives each solute 12 explicit outer waters, beyond any that are bound to its centre. The other has no outer waters. The continuum has no hydrogen bonds, and hydrates small or highly charged ions too weakly, so without outer waters a reaction that neutralises charge is often too favourable by many powers of ten.", "structures": "The learned potential OrbMol-v2, with a cheap continuum and corrections from DFT, searched the number of bound waters, the donors, the protons' places, the shape and the conformation. The lowest forms were then relaxed in B3LYP-D4 by PySCF, in C-PCM water with SMD's radii, with def2-SVP on H to F, def2-TZVP on heavier atoms (less the main groups' f functions), and diffuse functions on N, chalcogens and halogens. They were ranked by their free energy in ωB97M-V, the main method, less 8 kJ/mol for each bound water, which is our estimate of its gain from outer waters. The lowest was given outer waters, as were any close second and any likely form with one or two more bound waters, which may last only among outer ones. The lowest of those was then taken, by that method and the potential's vibrations, or by DFT's own where those were in doubt. It's used in every method. The model with no outer waters uses the form from which that cluster was begun, which needn't be its own lowest. Except under its clusters, a species is described below as it is with no outer waters.", "outer_waters": "The learned potential searched about 250 arrangements of the outer waters on that form, and B3LYP-D4 relaxed the whole of the likeliest cluster in which the solute keeps its protons and ligands. Its vibrations are from one-sided differences of DFT's forces, less the potential's estimate of their anharmonic error. A solute X has the chemical potential of X(H₂O)₁₂, less that of (H₂O)₁₂ at a twelfth of the liquid's concentration. One minimum so stands for the liquid's many arrangements. Bound waters may come off as it relaxes, which leaves more than 12 outer ones, and those further ones are subtracted at water's own chemical potential. The solute's conformation isn't searched again among the waters, so it may keep an inner hydrogen bond that they would really open. A free ligand, or an ion with only water's ligands, usually has the mean of two or three independent searches. Any CCSD(T) value with outer waters is ωB97M-V's, plus what CCSD(T) changes in the reaction without them, in which each proton is for this counted as H₃O⁺ less H₂O. There is none if a species has another form among the waters.", "free_energies": "All methods share the terms for nuclear motion: a rigid rotor with B3LYP-D4's unscaled harmonic vibrations, from differences of its forces, with Grimme's free-rotor entropy for modes under about 100 cm⁻¹. Small imaginary wavenumbers, which waters' nearly free turns often give, count as real. The terms include the spin's multiplicity and the symmetry number, which for a complex and its clusters is that of its donors on the nearest ideal polyhedron, halved if it's chiral and its ligand isn't. A linear complex has the whole molecule's, if that is larger. Other forms, conformers and orbital degeneracy aren't counted. Solutes are at 1 mol/L, and water is the pure liquid.", "energies": "Final energies are single points by PySCF, in the def2-TZVPD basis with density fitting, in SMD's continuum of water at 25 °C, with SMD18's radii for Br and I and at least 2 Å for each metal. Elements past Kr have def2's scalar-relativistic core potentials, and there is no other relativity, no spin–orbit coupling and no counterpoise correction. The second continuum is C-PCM, with 1.2 times the van der Waals radii (1.32 Å for H, and at least 2.4 Å for metals) and no surface tensions. The values in a vacuum are on the same structures. There most ions with two or more negative charges don't bind their last electrons, which only the basis holds in. CCSD(T) is a composite estimate of its basis limit in a vacuum, with ωB97M-V's solvation energy added: Hartree–Fock in quadruple zeta, MP2's correlation extrapolated from triple and quadruple zeta (both by PySCF), and Psi4's DLPNO-CCSD(T) less its local MP2 in triple zeta, with its normal cut-offs, but for a tight one on pairs and looser ones on triples. The bases are jun-cc-pV(n+d)Z for H, B to F and Al to Cl, cc-pwCVnZ for the d block, and aug-cc-pwCVnZ less its highest diffuse shell for the heavier p block, with core potentials from Cu on. The d block's outer cores and the heavier p block's d shells are correlated, and other cores are frozen. On 14 small reactions of ours, the local approximation was 0.014 eV (0.6% of their mean size) from canonical CCSD(T) on average, and at most 0.04 eV (3%), and bound every complex a little too weakly.", "water": "With outer waters, a water molecule's chemical potential is the step from (H₂O)₁₂ to (H₂O)₁₃, by the means of about 16 searches of each. Without them, it's that of one molecule in the continuum, at 55.34 mol/L.", "properties": "Charges, spins and Wiberg's bond orders are of ωB97M-V's orbitals in SMD, in intrinsic atomic orbitals that are built on the free atoms' Hartree–Fock orbitals. The frontier levels are that calculation's too, where the lowest empty one is often a diffuse state, and the dipole is about the centre of mass.", "tests": "Of 464 species that were searched again with twice the starts, 13 came out over 14 kJ/mol lower with outer waters, which is 2.5 powers of ten in a constant, and 13 as much higher. The largest fall was 25 kJ/mol. Of 925 searches of outer waters on ions that had several, 1 ended over 25 kJ/mol above their middle one, or the lower of two. Such a stray is left out, but wouldn't be noticed in a complex with a ligand, which nearly always has only one. In 189 reactions with no outer waters, ωB97M-V/def2-QZVPPD was 2.9 kJ/mol from the main method on average (4.2% of their free energies' mean size). In 189 reactions with no outer waters, ωB97M-V by Psi4 was 0.9 kJ/mol from the main method on average (1.3% of their free energies' mean size).", "runs": "The runs below include those on rival forms, whose warnings needn't apply to the forms that are used."}, "doubts": ["Some of these results are doubtful; see the notes after them."], "results": [{"model": "with 12 outer waters", "equation": "[Zn(H₂O)₆]²⁺ + C₄H₅NO₄²⁻ ⇌ [Zn(C₄H₅NO₄)(H₂O)₃] + 3 H₂O", "known_error": "Against 553 binding constants that were measured, or follow from measured constants, ωB97M-V's values with 12 outer waters were 2.5 powers of ten off on average (50% of their mean size), with a mean error of +1.8. The other methods' average misses were: PBE0-D3(BJ) 3.3, r²SCAN-D4 2.9, CCSD(T) 2.5 (on 131). Between like-charged cases that differ only in the ion or the ligand, the 2741 changes were off by 67% of their measured mean size, and 92% of the 1754 of a power of ten or more had the right sign. Within one oxidation state, the 2708 changes were off by 67% of their measured mean size, and 92% of the 1736 of a power of ten or more had the right sign. The check of ωB97M-V, whose marks were 2 powers of ten, 50% and 85%, was missed. For the 80 with a ligand that we class, like this one, as binding by three or more donors, the mean error was +6.2, with a standard deviation of 4.0. For the 77 with this case's charges, the mean error was +2.1, with a standard deviation of 2.1. For the 45 with this ion, the mean error was +2.7, with a standard deviation of 2.1. For the 6 with this ligand, the mean error was +4.7, with a standard deviation of 1.7.", "scatter": "Independent searches of one solute's outer waters scatter by about 6 kJ/mol, which here is a standard deviation of about 1.3 in the value.", "log₁₀ K of binding": {"ωB97M-V": 14.1, "PBE0-D3(BJ)": 15.8, "r²SCAN-D4": 14.8, "CCSD(T)": 16.1}, "agreement": "The 4 methods agree in sign, and span 2.0, or 14% of ωB97M-V's value. They share the structures and the model of the water, whose errors aren't in that spread."}, {"model": "with no outer waters", "equation": "[Zn(H₂O)₆]²⁺ + C₄H₅NO₄²⁻ ⇌ [Zn(C₄H₅NO₄)(H₂O)₃] + 3 H₂O", "known_error": "Against 553 binding constants that were measured, or follow from measured constants, ωB97M-V's values with no outer waters were 9.3 powers of ten off on average (185% of their mean size), with a mean error of +9.3. The other methods' average misses were: PBE0-D3(BJ) 10.0, r²SCAN-D4 10.1, LC-ωPBE-D3(BJ) 10.4, CCSD(T) 9.1 (on 188). Between like-charged cases that differ only in the ion or the ligand, the 2741 changes were off by 121% of their measured mean size, and 93% of the 1754 of a power of ten or more had the right sign. Within one oxidation state, the 2708 changes were off by 120% of their measured mean size, and 93% of the 1736 of a power of ten or more had the right sign. The check of ωB97M-V, whose marks were 2 powers of ten, 50% and 85%, was missed. For the 80 with a ligand that we class, like this one, as binding by three or more donors, the mean error was +16.8, with a standard deviation of 9.9. For the 77 with this case's charges, the mean error was +10.2, with a standard deviation of 3.4. For the 45 with this ion, the mean error was +8.0, with a standard deviation of 5.3. For the 6 with this ligand, the mean error was +14.2, with a standard deviation of 4.5.", "log₁₀ K of binding": {"ωB97M-V": 19.7, "PBE0-D3(BJ)": 20.3, "r²SCAN-D4": 19.4, "LC-ωPBE-D3(BJ)": 21.6, "CCSD(T)": 21.8}, "agreement": "The 5 methods agree in sign, and span 2.4, or 12% of ωB97M-V's value. They share the structures and the model of the water, whose errors aren't in that spread.", "in_another_continuum": {"ωB97M-V in C-PCM": 26.9}}], "free_energy's_parts_kJ_per_mol": {"ωB97M-V energy in a vacuum": -1436.0, "ωB97M-V SMD solvation": 1355.1, "B3LYP-D4 nuclear motion, with spin and symmetry": -31.6, "total with no outer waters": -112.4, "ωB97M-V change to the model with outer waters": 32.2, "total with 12 outer waters": -80.2}, "species": [{"species": "[Zn(H₂O)₆]²⁺", "spin": "singlet", "coordination_number": 6, "shape": "octahedral", "bonds_to_the_centre": [{"donor": "H₂O", "B3LYP-D4_lengths_Å": [2.12, 2.12, 2.121, 2.125, 2.128, 2.128], "ωB97M-V_bond_orders": [0.11, 0.11, 0.11, 0.11, 0.11, 0.11]}], "ωB97M-V_charges_e": {"Zn": 1.58, "H₂O, on average": 0.07}, "most_positive_proton": {"on": "O", "ωB97M-V_charge_e": 0.436, "B3LYP-D4_bond_length_Å": 0.971}, "ωB97M-V_levels_eV": {"highest filled": -12.048, "lowest empty": 0.319}, "ωB97M-V_dipole_D": 6.14, "ωB97M-V_SMD_solvation_energy_kJ_per_mol": -912.2, "CCSD_T1_diagnostic": 0.0096, "B3LYP-D4_zero_point_energy_kJ_per_mol": 382.4, "B3LYP-D4_symmetric_stretch_of_the_bonds_to_the_centre_cm⁻¹": 347, "symmetry_number": 24, "searched": {"relaxations by the learned potential": 264, "constitutions ranked by DFT": 9, "forms that DFT began to relax": 6}, "other_forms": [{"form": "[Zn(H₂O)₅]²⁺", "spin": "singlet", "shape": "trigonal bipyramidal", "donors": {"H₂O": 5}, "free_energy_above_it_with_no_outer_waters_kJ_per_mol": {"ωB97M-V": 15.4, "PBE0-D3(BJ)": 12.4, "r²SCAN-D4": 18.5, "LC-ωPBE-D3(BJ)": 10.0}}], "its_clusters_with_outer_waters": [{"hydrogen_bonds_given_to_the_outer_waters": 12, "hydrogen_bonds_taken_from_them": 5, "ωB97M-V_charge_on_them_e": 0.56, "B3LYP-D4_bonds_to_the_centre_Å": {"H₂O": [2.102, 2.126, 2.15, 2.161, 2.169, 2.171]}, "ωB97M-V_chemical_potential_less_that_with_no_outer_waters_kJ_per_mol": -14.2}, {"hydrogen_bonds_given_to_the_outer_waters": 12, "hydrogen_bonds_taken_from_them": 5, "ωB97M-V_charge_on_them_e": 0.54, "B3LYP-D4_bonds_to_the_centre_Å": {"H₂O": [2.125, 2.137, 2.139, 2.141, 2.162, 2.184]}, "ωB97M-V_chemical_potential_less_that_with_no_outer_waters_kJ_per_mol": -15.3}, {"hydrogen_bonds_given_to_the_outer_waters": 11, "hydrogen_bonds_taken_from_them": 4, "ωB97M-V_charge_on_them_e": 0.56, "B3LYP-D4_bonds_to_the_centre_Å": {"H₂O": [2.119, 2.123, 2.126, 2.138, 2.162, 2.198]}, "ωB97M-V_chemical_potential_less_that_with_no_outer_waters_kJ_per_mol": -17.9}]}, {"species": "C₄H₅NO₄²⁻", "spin": "singlet", "most_positive_proton": {"on": "N", "ωB97M-V_charge_e": 0.285, "B3LYP-D4_bond_length_Å": 1.02}, "ωB97M-V_most_negative_donor's_charge_e": -0.79, "ωB97M-V_levels_eV": {"highest filled": -8.408, "lowest empty": 1.135}, "ωB97M-V_dipole_D": 6.01, "ωB97M-V_SMD_solvation_energy_kJ_per_mol": -835.2, "CCSD_T1_diagnostic": 0.0168, "B3LYP-D4_zero_point_energy_kJ_per_mol": 255.0, "symmetry_number": 1, "searched": {"relaxations by the learned potential": 220, "constitutions ranked by DFT": 1, "forms that DFT began to relax": 4}, "its_clusters_with_outer_waters": [{"hydrogen_bonds_given_to_the_outer_waters": 0, "hydrogen_bonds_taken_from_them": 10, "ωB97M-V_charge_on_them_e": -0.75, "ωB97M-V_chemical_potential_less_that_with_no_outer_waters_kJ_per_mol": -25.4}, {"hydrogen_bonds_given_to_the_outer_waters": 0, "hydrogen_bonds_taken_from_them": 9, "ωB97M-V_charge_on_them_e": -0.73, "ωB97M-V_chemical_potential_less_that_with_no_outer_waters_kJ_per_mol": -24.5}, {"hydrogen_bonds_given_to_the_outer_waters": 0, "hydrogen_bonds_taken_from_them": 10, "ωB97M-V_charge_on_them_e": -0.74, "ωB97M-V_chemical_potential_less_that_with_no_outer_waters_kJ_per_mol": -27.9}]}, {"species": "[Zn(C₄H₅NO₄)(H₂O)₃]", "spin": "singlet", "coordination_number": 6, "shape": "octahedral", "opposite_each_other": ["H₂O and amine N of C₄H₅NO₄", "H₂O and carboxyl O of C₄H₅NO₄", "H₂O and carboxyl O of C₄H₅NO₄"], "bonds_to_the_centre": [{"donor": "carboxyl O of C₄H₅NO₄", "B3LYP-D4_lengths_Å": [2.074, 2.079], "ωB97M-V_bond_orders": [0.12, 0.12]}, {"donor": "amine N of C₄H₅NO₄", "B3LYP-D4_lengths_Å": [2.158], "ωB97M-V_bond_orders": [0.13]}, {"donor": "H₂O", "B3LYP-D4_lengths_Å": [2.142, 2.168, 2.188], "ωB97M-V_bond_orders": [0.11, 0.1, 0.1]}], "ωB97M-V_charges_e": {"Zn": 1.55, "C₄H₅NO₄": -1.74, "H₂O, on average": 0.06}, "most_positive_proton": {"on": "O", "ωB97M-V_charge_e": 0.433, "B3LYP-D4_bond_length_Å": 0.971}, "ωB97M-V_levels_eV": {"highest filled": -9.648, "lowest empty": 0.44}, "ωB97M-V_dipole_D": 23.89, "ωB97M-V_SMD_solvation_energy_kJ_per_mol": -299.9, "CCSD_T1_diagnostic": 0.0141, "B3LYP-D4_zero_point_energy_kJ_per_mol": 455.0, "symmetry_number": 1, "searched": {"relaxations by the learned potential": 264, "constitutions ranked by DFT": 32, "forms that DFT began to relax": 9}, "other_forms": [{"form": "[Zn(C₄H₅NO₄)(H₂O)₂]", "spin": "singlet", "shape": "trigonal bipyramidal", "donors": {"amine N of C₄H₅NO₄": 1, "carboxyl O of C₄H₅NO₄": 2, "H₂O": 2}, "free_energy_above_it_with_no_outer_waters_kJ_per_mol": {"ωB97M-V": -0.8, "PBE0-D3(BJ)": -5.3, "r²SCAN-D4": 0.6, "LC-ωPBE-D3(BJ)": -7.5}}, {"form": "[Zn(C₄H₅NO₄)(H₂O)₄]", "spin": "singlet", "shape": "octahedral", "donors": {"amine N of C₄H₅NO₄": 1, "carboxyl O of C₄H₅NO₄": 1, "H₂O": 4}, "free_energy_above_it_with_no_outer_waters_kJ_per_mol": {"ωB97M-V": 34.2, "PBE0-D3(BJ)": 31.7, "r²SCAN-D4": 28.3, "LC-ωPBE-D3(BJ)": 37.7}}], "B3LYP-D4_harmonic_wavenumbers_cm⁻¹": "28 46 48 61 72 78 80 94 108 116 127 133 164 191 205 231 250 273 309 322 372 394 399 415 467 501 507 534 541 547 588 589 718 726 868 916 956 969 974 1070 1146 1246 1301 1313 1354 1387 1403 1412 1444 1471 1577 1577 1582 1610 1620 3058 3059 3115 3116 3549 3751 3751 3753 3827 3829 3829", "B3LYP-D4_atoms_Å": "Zn 0.000 0.000 0.000; N -0.855 1.753 -0.922; C 0.184 2.313 -1.802; C 1.612 1.840 -1.491; O 1.752 0.787 -0.784; O 2.556 2.486 -1.989; C -1.298 2.628 0.175; C -0.609 2.356 1.520; O -0.052 1.219 1.683; O -0.676 3.241 2.396; H -1.662 1.494 -1.486; H -0.019 1.988 -2.835; H 0.167 3.414 -1.799; H -1.177 3.692 -0.079; H -2.371 2.452 0.349; O -0.282 -1.249 -1.774; O -1.852 -0.927 0.643; O 1.128 -1.516 1.010; H 1.924 -1.794 0.528; H -1.966 -1.859 0.394; H -0.429 -2.191 -1.594; H -1.963 -0.905 1.607; H 0.496 -1.222 -2.355; H 0.638 -2.335 1.189", "forms_compared_with_outer_waters": {"about": "Each is from its own search, and as DFT left it. Their free energies are by ωB97M-V and the learned potential's vibrations, and are unsure by about 10 kJ/mol. ", "forms": [{"form": "[Zn(C₄H₅NO₄)(H₂O)₃]", "spin": "singlet", "shape": "octahedral", "donors": {"amine N of C₄H₅NO₄": 1, "carboxyl O of C₄H₅NO₄": 2, "H₂O": 3}, "free_energy_kJ_per_mol": 0}, {"form": "[Zn(C₄H₅NO₄)(H₂O)₂]", "spin": "singlet", "shape": "trigonal bipyramidal", "donors": {"amine N of C₄H₅NO₄": 1, "carboxyl O of C₄H₅NO₄": 2, "H₂O": 2}, "free_energy_kJ_per_mol": 23}]}, "its_clusters_with_outer_waters": [{"hydrogen_bonds_given_to_the_outer_waters": 6, "hydrogen_bonds_taken_from_them": 5, "ωB97M-V_charge_on_them_e": 0.08, "B3LYP-D4_bonds_to_the_centre_Å": {"carboxyl O of C₄H₅NO₄": [2.112, 2.113], "amine N of C₄H₅NO₄": [2.194], "H₂O": [2.107, 2.125, 2.155]}, "ωB97M-V_chemical_potential_less_that_with_no_outer_waters_kJ_per_mol": -36.6}], "the_first_cluster's_B3LYP-D4_atoms_Å": "Zn 0.000 0.000 0.000; N -0.675 1.896 -0.874; C 0.380 2.295 -1.815; C 1.772 1.846 -1.363; O 1.833 0.932 -0.480; O 2.776 2.361 -1.904; C -0.952 2.853 0.207; C -0.868 2.255 1.612; O -0.287 1.134 1.759; O -1.356 2.915 2.559; H -1.535 1.714 -1.389; H 0.194 1.805 -2.783; H 0.395 3.381 -1.995; H -0.218 3.674 0.185; H -1.945 3.309 0.086; O -0.209 -0.941 -1.927; O -1.838 -0.903 0.568; O 1.111 -1.629 0.743; H 2.050 -1.613 0.448; H -2.115 -1.652 -0.006; H -0.977 -1.555 -1.934; H -1.877 -1.187 1.525; H 0.585 -1.477 -2.184; H 1.109 -1.747 1.724; O -1.869 -1.483 3.173; H -0.916 -1.621 3.372; H -2.094 -0.607 3.562; O 3.631 -1.657 -0.432; H 4.095 -0.851 -0.780; H 4.328 -2.279 -0.177; O -3.861 0.904 0.055; H -3.089 0.331 0.266; H -4.330 0.994 0.917; O 3.579 0.966 1.635; H 4.087 0.144 1.565; H 2.999 0.960 0.835; O 1.662 0.762 3.633; H 2.414 0.835 2.998; H 0.881 0.977 3.069; O 2.047 -2.293 -2.590; H 2.650 -2.154 -1.820; H 1.917 -3.252 -2.640; O 0.889 -1.796 3.450; H 1.264 -0.896 3.657; H 1.362 -2.431 4.009; O -2.648 1.047 4.071; H -2.678 1.262 5.015; H -2.108 1.762 3.645; O -2.545 -2.417 -1.580; H -3.383 -1.918 -1.767; H -2.745 -3.355 -1.707; O 4.829 0.566 -1.483; H 5.201 0.381 -2.358; H 4.125 1.247 -1.640; O -4.747 -0.841 -1.848; H -4.516 -0.156 -1.166; H -4.800 -0.356 -2.686; O -4.989 1.135 2.591; H -5.524 0.360 2.820; H -4.198 1.081 3.179"}], "notes_on_the_results": {"doubts": ["C₄H₅NO₄²⁻: In a cluster with outer waters: It has an imaginary wavenumber of 103i cm⁻¹, which was counted as real, so it may not be a minimum."]}, "run_times": ["a search by a learned potential (OrbMol-v2, with a cheap continuum), with single points by B3LYP-D4 in C-PCM water in PySCF, 2 runs (3 to 22 atoms): 18 to 226 s each on 8 vCPUs (AMD EPYC).", "relaxation of the likeliest forms by B3LYP-D4 in C-PCM water, in PySCF, 4 runs (14 to 27 atoms): 121 to 1,283 s each on 8 vCPUs (AMD EPYC, Intel Xeon).", "a search by a learned potential (OrbMol-v2, with a cheap continuum), with single points and forces by B3LYP-D4 in C-PCM water in PySCF (19 atoms): 164 s on 8 vCPUs (AMD EPYC).", "relaxation of the likeliest forms by B3LYP-D4 in C-PCM water, in PySCF (3 atoms): 17 s on 4 vCPUs (AMD EPYC).", "vibrations by B3LYP-D4 in C-PCM water, in PySCF, 2 runs (3 to 14 atoms): 5 to 502 s each on 4 vCPUs (AMD EPYC, Intel Xeon).", "def2-TZVPD single points in PySCF, in four functionals in SMD water, and in ωB97M-V also in C-PCM and a vacuum, 10 runs (3 to 24 atoms): 11 to 1,117 s each on 4 vCPUs (AMD EPYC, Intel Xeon).", "vibrations by B3LYP-D4 in C-PCM water, in PySCF, 5 runs (16 to 27 atoms): 155 to 1,341 s each on 16 vCPUs (AMD EPYC).", "a search of outer waters by a learned potential (OrbMol-v2, with a cheap continuum), 8 runs (50 to 60 atoms): 646 to 1,455 s each on 32 vCPUs (AMD EPYC, Intel Xeon).", "relaxation with outer waters by B3LYP-D4 in C-PCM water, in PySCF, 8 runs (50 to 60 atoms): 590 to 1,064 s each on 16 vCPUs (AMD EPYC, Intel Xeon).", "vibrations with outer waters by B3LYP-D4 in C-PCM water, in PySCF, 15 runs (50 to 60 atoms): 1,237 to 2,803 s each on 32 vCPUs (AMD EPYC, Intel Xeon).", "def2-TZVPD single points in PySCF, in three functionals in SMD water, 6 runs (50 to 55 atoms): 901 to 1,275 s each on 16 vCPUs (AMD EPYC, Intel Xeon).", "a search by a learned potential (OrbMol-v2, with a cheap continuum), with single points by B3LYP-D4 in C-PCM water in PySCF (14 atoms): 112 s on 16 vCPUs (AMD EPYC).", "a search by a learned potential (OrbMol-v2, with a cheap continuum), with single points and forces by B3LYP-D4 in C-PCM water in PySCF (30 atoms): 880 s on 16 vCPUs (AMD EPYC).", "def2-TZVPD single points in PySCF, in four functionals in SMD water, and in ωB97M-V also in C-PCM and a vacuum (27 atoms): 806 s on 8 vCPUs (AMD EPYC).", "def2-TZVPD single points in PySCF, in three functionals in SMD water, 2 runs (57 to 60 atoms): 864 to 1,073 s each on 32 vCPUs (AMD EPYC)."]}